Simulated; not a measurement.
{"step": "CH2C* → CH2* + C*", "face": "PtSi(011)", "about": "Part of a network of reactions for the thermal atomic layer deposition of PtSi on itself. The slab was cut from the crystal at rev-vdW-DF2's lattice (a = 5.657, b = 3.626, c = 5.967 Å), and is 8.2 Å thick, with its lowest 50% of atoms held and Si outermost. In rev-vdW-DF2 it had the lowest surface energy of 37 endings of 9 low-index faces that aren't polar, each in its smallest cell, at chemical potentials midway between those of the film's equilibria with its two neighbouring solids. In rev-vdW-DF2's tests of this slab with Cl, CO and an adatom, a finer k-mesh than the energies' moved an energy of adsorption by up to 0.02 eV (1.4%), and more held layers by 0.11 eV (9.7%), where the percentages are of those energies' mean size.", "method": "Plane-wave PAW DFT in our DFT code. rev-vdW-DF2 made the structures and vibrations, from starts that learned potentials proposed, and r²SCAN+rVV10, optB88-vdW and RPBE are single points on those structures. optB88-vdW is close kin to rev-vdW-DF2, so their agreement shows little, and RPBE has no dispersion, so it binds large fragments too weakly. A star marks what is adsorbed. Each fragment is alone in its cell on a clean face, where a film that grows is crowded and rough. Energies are electronic, with no zero-point energy unless they say so. The slab is Pt48Si48, with its lowest 48 atoms held, in a cell of 1.58 nm² by 25 Å, with a dipole correction. Its k-mesh is 2×2 shifted for structures and 2×2 shifted for energies, which are extrapolated from a Gaussian smearing of 0.2 eV. Each energy had a search for lower electronic states. rev-vdW-DF2's also tested for a magnet, and the other methods have spin only where it found one. Wavenumbers are with the slab held still, so by the reduced mass the stretch of a bond to one of its atoms is too low, by up to about half where that atom is much the lighter. Reactants and products are each at their lowest found, and apart, from runs that aren't among those timed here. Atoms count as bonded within 1.22 times the sum of their covalent radii plus 0.1 Å, and hollows of different stacking aren't told apart.", "search": "The learned potential PET-MAD began 18 scans and 40 guesses with the bonds half made, and refined the lowest, which it also tried at 24 other places. Another learned potential climbed from 32 copies of the lowest tops. DFT tried 3 of the lowest paths, and a lower one may exist. Moves between sites and conformers are taken to be faster than the step. One calculator jumped between all these structures, which is the likely cause of any warning on its trajectory's energy.", "known_errors": ["Against 15 barriers of small molecules on Ru, Rh, Ir and NiAl, derived from measurements (three are those of functionals that match molecular beams, one of them RPBE), the mean absolute error was 0.41 eV (46% of the mean size) in rev-vdW-DF2, 0.50 (55%) in r²SCAN+rVV10, 0.35 (39%) in optB88-vdW and 0.16 (18%) in RPBE. On average rev-vdW-DF2 put the 7 from the gas 0.56 eV (77%) too low, the 5 splittings on the surface 0.29 eV (31%) too low and the 3 recombinations 0.28 eV (22%) too high. In rev-vdW-DF2, 29 differences between them of over 0.2 eV (0.87 on average) were 58% off, and 86% had the right sign. So rev-vdW-DF2 missed our pass mark (0.2 eV and 25%, with differences under 50% off and 85% right in sign). RPBE met it. Trends between faces are barely tested. No measured case had a halogen, a precursor or a large ligand, or was on Mo or a silicide.", "A random 162 steps were searched again on PET-MAD alone, about three times as hard and from another seed. In rev-vdW-DF2 its top was over 0.1 eV lower (about 14% of a typical barrier) in 24, and that much higher in 11. Only 10 of the lower ones were converged saddles that lead to the products, and those were at most 0.5 eV lower.", "As a test of the program alone, VASP made r²SCAN+rVV10 single points on the same structures for 1099 steps of smaller fragments without spin. Its barriers differed from our DFT code's by a mean 0.004 eV (0.6% of their mean size), and by at most 0.03."], "outcome": "The top is a saddle that was converged on DFT's forces, with a negative curvature along its mode. DFT relaxations from its two sides gave the structures before and after it. Those could stop at 0.05 eV/Å, so either may be a shelf and no true minimum.", "top_above_the_reactants_eV": {"rev-vdW-DF2": 2.43, "r²SCAN+rVV10": 2.33, "optB88-vdW": 2.5, "RPBE": 2.54, "range": "0.21 eV, 9% of their mean size (0.17 eV without RPBE)"}, "reaction_energy_eV": {"rev-vdW-DF2": 1.27, "r²SCAN+rVV10": 1.18, "optB88-vdW": 1.39, "RPBE": 1.49, "range": "0.31 eV, 23% of their mean size (0.21 eV without RPBE)", "signs": "agree"}, "rates": {"about": "By transition-state theory, at kT/h over the highest in free energy of the top and the two sides, with no tunnelling, diffusion or count of equivalent paths. Where two fragments meet, a constant is per site, and is to be multiplied by both coverages. The adsorbate's atoms vibrate harmonically on a rigid slab, with imaginary modes and those under 50 cm⁻¹ raised to that, which understates the entropy of what is loosely bound.", "°C": [200, 300, 400], "forward": {"rev-vdW-DF2_zero_point_change_to_the_top_eV": -0.1, "rev-vdW-DF2_prefactor_over_the_top_at_300_°C_per_s": "5.1e+12", "log10_rate_constant_per_s": {"rev-vdW-DF2": [-12.2, -7.8, -4.7], "r²SCAN+rVV10": [-11.1, -6.9, -3.9], "optB88-vdW": [-12.9, -8.4, -5.2], "RPBE": [-13.4, -8.8, -5.5], "range": [2.3, 1.9, 1.6], "range_without_RPBE": [1.8, 1.5, 1.3]}}, "backward": {"rev-vdW-DF2_zero_point_change_to_the_top_eV": -0.05, "rev-vdW-DF2_prefactor_over_the_top_at_300_°C_per_s": "1.3e+13", "log10_rate_constant_per_s": {"rev-vdW-DF2": [1.2, 3.3, 4.8], "r²SCAN+rVV10": [1.4, 3.5, 4.9], "optB88-vdW": [1.8, 3.8, 5.2], "RPBE": [2.4, 4.3, 5.7], "range": [1.2, 1.0, 0.9], "range_without_RPBE": [0.6, 0.5, 0.4]}}}, "in_rev-vdW-DF2": {"apart": {"CH2C*": "C to 2 Si", "CH2*": "C to 1 Pt and 1 Si", "C*": "C to 2 Pt and 2 Si"}, "along_the_path": {"before": {"eV_against_the_top_on_the_structures_mesh": -2.1, "parting_C1–C2_Å": 1.5, "bonded": "C to 2 Pt and 2 Si; C to 1 Si"}, "top": {"eV_against_the_top_on_the_structures_mesh": 0.0, "parting_C1–C2_Å": 2.51, "bonded": "C to 2 Pt and 2 Si; C to 1 Si"}, "after": {"eV_against_the_top_on_the_structures_mesh": -1.29, "parting_C1–C2_Å": 3.34, "bonded": "C to 2 Pt and 2 Si; C to 1 Pt and 1 Si"}}, "at_the_top": {"bonds_to_the_slab_Å": {"C1–Si(s)": [1.8, 1.91], "C1–Pt(s)": [2.2, 2.25], "C2–Si(s)": [1.81]}, "own_bonds_Å": {"C2–H3": 1.09, "C2–H4": 1.09}, "bader_charge_e": -2.19, "bader_charges_e": {"C1": -1.54, "C2": -0.78, "H3": 0.07, "H4": 0.06}, "work_function_eV": {"clean": 5.07, "with_it": 4.89}, "d_band_centre_of_the_bonded_atoms_when_clean_eV": -3.4, "moment_of_the_cell_μB": 0.49, "largest_move_of_a_slab_atom_Å": 0.17, "wavenumbers_cm-1": "256i 115 267 343 400 630 660 720 774 1325 3026 3132", "structure_Å": "C1 0.00 0.00 0.50; C2 1.73 1.12 1.93; H3 2.05 0.16 2.33; H4 1.58 1.93 2.65; Pt(s) -0.86 1.01 -1.25; Pt(s) 1.32 -1.08 -0.96; Si(s) -1.04 -1.38 0.01; Si(s) 1.39 1.27 0.16"}}, "notes": ["The top's structure and vibrations were found without spin. Its single point has spin, which lowers it by 0.03 eV in rev-vdW-DF2."], "doubts": ["Some of these results are doubtful; see the notes after them."], "notes_on_the_results": {"doubts": ["CH2C* moves an atom of the slab by 1.03 Å, so it doesn't simply lie on the face as that was cut."]}, "run_times": ["a search for a fragment's poses with the learned potential PET-MAD (100 atoms): 173 s on 16 vCPUs (AMD EPYC).", "a search for a step's saddles with the learned potential PET-MAD (100 atoms): 1,690 s on 16 vCPUs (Intel Xeon).", "rev-vdW-DF2 search for a saddle and its ends in our DFT code, with the learned potential PET-MAD choosing the steps, 2 runs (100 atoms): 605 to 758 s each on 16 vCPUs (AMD EPYC).", "rev-vdW-DF2 relaxation of a slab in our DFT code (96 atoms): 43 s on 16 vCPUs (AMD EPYC).", "rev-vdW-DF2 single point on a slab in our DFT code, with a search for lower electronic states, 3 runs (96 to 100 atoms): 25 to 410 s each on 16 vCPUs (AMD EPYC).", "r²SCAN+rVV10 single point on a slab in our DFT code, with a search for lower electronic states, 2 runs (96 to 100 atoms): 137 to 483 s each on 16 vCPUs (AMD EPYC).", "optB88-vdW single point on a slab in our DFT code, with a search for lower electronic states, 2 runs (96 to 100 atoms): 42 to 230 s each on 16 vCPUs (AMD EPYC).", "RPBE single point on a slab in our DFT code, with a search for lower electronic states, 2 runs (96 to 100 atoms): 25 to 220 s each on 16 vCPUs (AMD EPYC).", "searches for saddles and their ends with a learned potential, and not DFT (100 atoms): 20 s on one shared H100.", "rev-vdW-DF2 force constants of an adsorbate by finite differences in our DFT code (100 atoms): 469 s on 16 vCPUs (AMD EPYC)."]}